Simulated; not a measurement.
{"formula": "C26H36Cd2N2S6", "space_group": "P-1", "property": "band gap under pressure", "method": {"name": "r²SCAN+rVV10, from cells of slightly less and more volume with the shape and atoms relaxed, at 0 K", "program": "dft", "known_error": "In our tests of r²SCAN on nine mostly stiff crystals without moments, the gap's dE/d ln V was on average 1.0 eV from the measured one and its dE/dP 7 meV per GPa, though a soft crystal's error per GPa can be many times that."}, "notes": ["The remaining notes are on the crystal's structure and ground state.", "The gap in r²SCAN+rVV10 is typically 20 to 30% too narrow, by our tests."], "caution": "Some of these results are doubtful; see the notes after them.", "structure": {"cell": {"a": 8.664, "b": 9.319, "c": 11.225, "alpha": 105.24, "beta": 107.44, "gamma": 102.08}, "sites": [["N", "2i", 0.1419, 0.0478, 0.2813], ["H", "2i", 0.0521, 0.8782, 0.8257], ["H", "2i", 0.0116, 0.1878, 0.8032], ["H", "2i", 0.1059, -0.0281, 0.7177], ["H", "2i", 0.0283, 0.8972, 0.0805], ["H", "2i", 0.0386, 0.2235, 0.3509], ["H", "2i", 0.1229, 0.4206, 0.1917], ["H", "2i", 0.1342, 0.501, 0.8345], ["H", "2i", 0.1941, 0.8472, 0.185], ["H", "2i", 0.1132, 0.9517, 0.427], ["H", "2i", 0.2471, 0.1501, 0.4914], ["H", "2i", 0.2507, 0.5959, 0.4593], ["H", "2i", 0.3348, 0.8067, 0.7726], ["H", "2i", 0.2278, 0.1547, 0.1584], ["H", "2i", 0.3124, 0.2719, 0.3309], ["H", "2i", 0.3686, 0.7229, 0.9648], ["H", "2i", 0.3219, 0.9945, 0.4225], ["H", "2i", 0.4446, 0.6462, 0.3459], ["H", "2i", 0.386, 0.111, 0.2742], ["Cd", "2i", 0.4031, 0.3669, 0.829], ["C", "2i", -0.0052, 0.1101, 0.2716], ["C", "2i", 0.069, 0.455, 0.1072], ["C", "2i", 0.0764, 0.5002, 0.9078], ["C", "2i", 0.0844, 0.8891, 0.1782], ["C", "2i", 0.1477, 0.4541, 0.0152], ["C", "2i", 0.2119, 1.0354, 0.4161], ["C", "2i", 0.2773, 0.1547, 0.2598], ["C", "2i", 0.3599, 0.5532, 0.4775], ["C", "2i", 0.407, 0.8929, 0.8719], ["C", "2i", 0.3858, 0.4711, 0.5663], ["C", "2i", 0.4273, 0.8449, 0.9812], ["C", "2i", 0.4788, 0.0497, 0.8887], ["C", "2i", 0.4707, 0.581, 0.4128], ["S", "2i", 0.2351, 0.4341, 0.6397], ["S", "2i", 0.3243, 0.3835, 0.0348], ["S", "2i", 0.4504, 0.1082, 0.7481]], "relaxed_in": "r²SCAN+rVV10", "starting_structure": "a measured one from the Crystallography Open Database"}, "values": {"gap_slope_with_pressure_meV_per_GPa": null, "gap_slope_with_log_volume_eV": null, "least_direct_gap_slope_with_log_volume_eV": -0.19, "hydrostatic_bulk_modulus_GPa": 11.3}, "ground_state": {"method": "r²SCAN+rVV10", "program": "dft", "energy_above_hull_meV_per_atom": 146, "band_gap_eV": 2.88, "magnetic_order": "none"}, "notes_on_the_results": {"notes": ["With 2% less and more volume (steps of 0.02 in ln V), and the shape and atoms relaxed, the pressure changes by +0.24 and −0.21 GPa, which is a bulk modulus of 11.3 GPa. Each 1% of volume changes a by 0.16%, b by 0.41% and c by 0.32%, and the angles too.", "The r²SCAN+rVV10 gap changes by 0 meV when squeezed and by −16 meV when stretched. Those make no single slope, as the bottom of the conduction bands moves to another k-point when squeezed. The squeezed side alone gives a dE/d ln V of −0.02 eV and the stretched side −0.82, and neither counts as a result.", "The least direct gap changes by +2 meV when squeezed and by −5 meV when stretched, so its dE/d ln V is −0.19 eV and its dE/dP is 16.9 meV per GPa. The two sides differ, so that slope is rough.", "A slope of under 1 eV in the volume is within the method's error, so even its sign is unsure.", "The remaining notes are on the crystal's structure and ground state.", "The crystal's relaxation moved far from the starting structure.", "Its volume ends 6% smaller than in the measured structure from which it began."]}, "run_times": {"this_property": ["r²SCAN+rVV10 relaxation in a fixed cell, 11 runs (72 atoms, 60 k-points): from 26 s (1 step) to 3.0 min (7 steps) on 16 vCPUs, summing to 14 min.", "r²SCAN+rVV10 single point with band energies, 3 runs (72 atoms, 12 k-points): from 24 s (bands at 66 k-points) to 48 s (bands at 65 k-points) on 16 vCPUs, summing to 1.9 min.", "Together these used 4.1 vCPU-hours."]}}